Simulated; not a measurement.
{"formula": "MnFe5", "space_group": "Cmmm", "property": "relaxed structure and formation energy", "method": {"name": "r²SCAN", "program": "dft", "known_error": "On magnetic metals in our tests, it missed measured formation enthalpies by 0.08 eV per atom and volumes by 2% on average. Its competing phases and elements may have used one too. Put on one zero, their energies agreed within 0.13 meV per atom in nine of ten, but about one magnetic run in fifty ended in another state."}, "notes": ["A learned potential took the relaxation's first steps, and DFT finished it. No distortion of lower symmetry was looked for, except any that an order of spins or orbitals brings, so the crystal may be unstable against one.", "The hull is built from a list of measured and predicted phases of these elements, in the same method. Most of those were relaxed by a learned potential and then loosely by DFT, which in a few left the potential's cell as it was.", "In our tests the cohesive energies of 22 transition metals missed by 0.4 eV per atom on average, and a compound carries its elements' errors in proportion.", "The states at the Fermi level are averaged over about 0.1 eV.", "A label such as Fe1 counts that element's sites, in the structure's order.", "The formation energy is relative to antiferromagnetic δ-Mn (lower in r²SCAN than its usual form) and ferromagnetic bcc Fe.", "Our list of phases has no other structure of this formula, so none was compared.", "r²SCAN puts the magnetic metals Cr, Fe and Co too low in energy beside many of their compounds, so one that has been made can seem unstable, most of all where that element is among its competing phases. In our tests, the formation energies of CoSb, Co₂P, Zr₂Co, HfCo₂, FeGe, FeSi and Cr₃Si lay about 0.1 to 0.2 eV per atom above measured ones, but those of Pt's alloys with Cr or Fe (CrPt₃, FePt, FePt₃ and Fe₃Pt) lay about as far below.", "r²SCAN can give a metal moments that are too large, or that the real one lacks, and can choose the wrong order."], "values": {"formation_energy_eV_per_atom": 0.084, "energy_above_hull_meV_per_atom": 84, "cohesive_energy_eV_per_atom": 4.34, "band_gap_eV": 0.0, "states_at_fermi_level_per_eV_per_atom": 0.76, "unenhanced_sommerfeld_coefficient_mJ_per_K2_per_mol_of_atoms": 1.8, "density_g_per_cm3": 7.53, "volume_Å3_per_atom": 12.28, "magnetic_order": "ferromagnetic", "kind_of_order_is_decided_in_this_method": true, "net_moment_μB_per_formula_unit": 16.98, "dimensions_of_bonding": 3, "is_polar": false, "nearest_neighbours_Å": {"Fe–Fe": 2.48, "Mn–Fe": 2.52}, "neighbours": {"Mn": "12 Fe (4 at 2.52, 4 at 2.58 and 4 at 2.86 Å) and 2 Mn at 2.92 Å", "Fe1": "10 Fe (4 at 2.48, 2 at 2.92 and 4 at 2.95 Å) and 4 Mn at 2.52 Å", "Fe2": "12 Fe (8 at 2.48 to 2.52 and 4 at 2.92 to 2.97 Å) and 2 Mn at 2.86 Å", "Fe3": "12 Fe at 2.49 to 2.95 Å and 2 Mn at 2.58 Å"}, "lowest_mixture_of_other_formulas": [{"formula": "Fe", "share_of_atoms": 0.833}, {"formula": "Mn", "share_of_atoms": 0.167}], "energy_above_that_mixture_meV_per_atom": 84}, "structure": {"cell": {"a": 4.102, "b": 12.283, "c": 2.924}, "sites": [["Mn", "2a", 0, 0, 0], ["Fe", "2c", 0.5, 0, 0.5], ["Fe", "4i", 0, 0.3372, 0], ["Fe", "4j", 0, 0.173, 0.5]], "relaxed_in": "r²SCAN", "before_relaxation": {"source": "a calculated one from the Alexandria database", "space_group": "Cmmm", "cell": {"a": 4.009, "b": 12.04, "c": 2.805}, "sites": [["Mn", "2a", 0, 0, 0], ["Fe", "2c", 0.5, 0, 0.5], ["Fe", "4i", 0, 0.333, 0], ["Fe", "4j", 0, 0.1659, 0.5]]}}, "run_times": {"relaxation_and_ground_state": ["The learned potential PET-OMat, first guess at the structure, which DFT may not use (6 atoms): 10 s on 4 vCPUs (Intel Xeon).", "r²SCAN single point, 3 runs (6 atoms, spin-polarised): from 44 s (560 k-points, light settings) to 2.6 min (128 k-points) on 4 vCPUs (AMD EPYC), summing to 4.3 min.", "r²SCAN single point, 3 runs (spin-polarised, light settings): from 56 s (12 atoms, 320 k-points) to 2.0 min (6 atoms, 640 k-points) on 16 vCPUs (AMD EPYC), summing to 4.7 min.", "r²SCAN relaxation, 7 runs (spin-polarised): from 11 s (6 atoms, 576 k-points, 5 steps) to 28 s (12 atoms, 280 k-points, 10 steps) on 16 vCPUs (AMD EPYC), summing to 2.0 min.", "r²SCAN single point, 37 runs (6 atoms): from 9 s (640 k-points, light settings) to 35 s (640 k-points, spin-polarised, light settings) on 4 vCPUs (AMD EPYC), summing to 13 min.", "r²SCAN single point, 22 runs (12 atoms, spin-polarised, light settings): from 6 s (320 k-points) to 20 s (378 k-points) on 16 vCPUs, summing to 4.8 min.", "r²SCAN single point, with its SCF unconverged (6 atoms, 640 k-points, spin-polarised, light settings): 3.2 min on 4 vCPUs (AMD EPYC).", "r²SCAN single point with band energies (6 atoms, 1,188 k-points, bands at 448 k-points, spin-polarised): 23 s on 16 vCPUs (AMD EPYC).", "Together these used 4.5 vCPU-hours."]}}